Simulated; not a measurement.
{"formula": "BaLaFeO4", "space_group": "Pnma", "property": "orbital make-up of the electronic states", "method": {"name": "r²SCAN+U (U = 2.5 eV on Fe), with Löwdin's projections of the states", "program": "our DFT code", "known_error": "In our tests on eleven compounds of Cr to Ni, VASP's U, which acts on other orbitals than our DFT code's, gave the d states 1 to 9 points more of the valence edge, in one made the lowest empty state another band's, and moved the d states' centre up by up to 0.4 eV and the anion's p down by up to 0.6 in the five where those were compared, while another choice of orbitals often changes a share by 10 to 60% of itself."}, "notes": ["Our DFT code projects the states on free atoms' orbitals, made orthogonal by Löwdin's method, and our own script averages over energy, so counts and shares are approximate.", "A shell's centre is the mean energy of the middle 80% of its filled states, over all its element's atoms, and its marks are the means around their 10% and 90% points. Its count includes its share of the bonds, so a formally empty shell has one too.", "What a shell has below the lowest energy that is counted, as in the 2s bands of N, O and F, is left out, so its count can be short.", "Energies are from the valence-band top, and states are counted down to −12 eV, or −17 for Ba 5p. A shell may have gaps between its marks, so its centre is a mean and needn't be a level. Weight in a distant band can pull a mark far out, and the centre too.", "The U lowers the filled states of the shell that it acts on and raises the empty ones, so these figures depend on its size.", "The shares of the highest filled and the lowest empty state are means over any states that are degenerate with them. Those within 0.3 eV can differ, since a flatter band nearby can outweigh that state.", "The rest of the states lies in shells that aren't named, such as most elements' outer s, or in no orbital, as between the atoms. Most metals' empty p shells aren't projected on, so their neighbours' counts and shares take in part of that weight.", "The empty d shell of Ba is projected on for the shares, and not for the counts.", "The d shells of Ba and La are wide enough to take in part of the neighbours' states, so their weight in the filled states can be too high.", "The f shell of La is empty in the free atom, so its count is mixed in from other states, and its weight in the filled states depends much on the projection.", "These states are calculated without spin–orbit coupling, which would split Ba 5p.", "The remaining notes are on the crystal's structure and ground state.", "In our tests on oxides, the gap in r²SCAN with a U missed measured ones by 0.5 eV on average, and was about as often too wide as too narrow.", "r²SCAN+U can choose the wrong magnetic order, or give one to a crystal that really has none."], "values": {"filled_shells": {"Ba 5p": {"electrons_per_atom": 5.9, "centre_eV": -11.32, "lower_mark_eV": -11.5, "upper_mark_eV": -10.6}, "La 5d": {"electrons_per_atom": 1.2, "centre_eV": -2.76, "lower_mark_eV": -5.3, "upper_mark_eV": -1.4}, "La 4f": {"electrons_per_atom": 0.2, "centre_eV": -1.84, "lower_mark_eV": -3.7, "upper_mark_eV": -0.7}, "Fe 3d": {"electrons_per_atom": 5.7, "centre_eV": -5.4, "lower_mark_eV": -6.3, "upper_mark_eV": -1.6}, "O 2p": {"electrons_per_atom": 5.1, "centre_eV": -2.15, "lower_mark_eV": -4.1, "upper_mark_eV": -0.8}}, "shares_within_0.3_eV_of_the_valence_band_top_percent": {"O 2p": 73, "Fe 3d": 18, "La 5d": 2, "La 4f": 1, "Ba 5d": 1, "the rest": 5}, "shares_within_0.3_eV_of_the_conduction_band_bottom_percent": {"Fe 3d": 77, "O 2p": 11, "La 5d": 4, "Ba 5d": 3, "La 4f": 2, "the rest": 4}, "shares_of_the_highest_filled_state_percent": {"O 2p": 74, "Fe 3d": 16, "La 5d": 2, "Ba 5d": 1, "La 4f": 1, "the rest": 6}, "shares_of_the_lowest_empty_state_percent": {"Fe 3d": 70, "O 2p": 11, "La 5d": 8, "Ba 5d": 5, "La 4f": 1, "the rest": 5}}, "structure": {"cell": {"a": 7.045, "b": 5.817, "c": 10.254}, "sites": [["Ba", "4c", 0.1713, 0.25, 0.4216], ["La", "4c", 0.002, 0.25, 0.7927], ["Fe", "4c", 0.1875, 0.25, 0.0744], ["O", "4a", 0, 0, 0], ["O", "4c", 0.3514, 0.25, 0.9303], ["O", "8d", 0.2235, 0.5135, 0.6929]], "relaxed_in": "r²SCAN+U (U = 2.5 eV on Fe)", "starting_structure": "a guess, made by putting other elements into another crystal's structure, and relaxing or resizing it with learned potentials"}, "ground_state": {"method": "r²SCAN+U", "program": "our DFT code", "energy_above_hull_meV_per_atom": 2, "magnetic_order": "antiferromagnetic"}, "notes_on_the_results": {"notes": ["The highest energy at which Ba 5p holds most of the states is −11.08 eV, and the next band begins 4.70 eV above that.", "The remaining notes are on the crystal's structure and ground state.", "The crystal's relaxation began in space group P2_12_12_1 with 28 atoms in the primitive cell, and ended within 0.03 Å of the higher symmetry of space group Pnma."]}, "run_times": {"this_property": ["Our DFT code, r²SCAN+U single point with density of states, 2 runs (28 atoms, 60 k-points, 480-point k-mesh for the density of states, spin-polarised): 11 min each on 16 vCPUs (AMD EPYC).", "Of these, the runs added for the analysis of the shells (methods run: r²SCAN+U) used 3.0 vCPU-hours.", "Of these, the runs added for the analysis of the band edges (methods run: r²SCAN+U) used 3.0 vCPU-hours.", "A calculation may also rest on runs that weren't added for it."]}}